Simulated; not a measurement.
{"formula": "BaZnGa", "space_group": "Cmce", "property": "plasma frequency and Fermi velocity", "method": {"name": "r²SCAN", "program": "The DFT code and BoltzTraP2 26.3.1", "known_error": "In our tests on 28 metals, its plasma frequencies missed the measured ones by 13% in the median and were mostly too high, most of all in the magnets Fe and FeSn, at 1.7 and 2.6 times the measured."}, "notes": ["BoltzTraP2 interpolated the bands from 5153 irreducible k-points. The sums over the Fermi surface are at 300 K, without spin–orbit coupling. The plasma frequency is Drude's, unscreened. All electrons are taken to have one mean free path λ, which isn't calculated. Correlations that make electrons heavier are left out."], "structure": {"cell": {"a": 10.247, "b": 8.809, "c": 7.625}, "sites": [["Ba", "8e", 0.25, 0.1237, 0.25], ["Zn", "8f", 0, 0.1286, 0.5826], ["Ga", "8f", 0, 0.1232, 0.9145]], "relaxed_in": "r²SCAN", "starting_structure": "a calculated one from the Alexandria database"}, "values": {"plasma_frequency_eV": 3.56, "rms_fermi_velocity_1e5_m_per_s": 4.39, "resistivity_times_mean_free_path_1e-16_ohm_m2": 19.5, "lowest_plasma_frequency_eV": 1.74, "highest_plasma_frequency_eV": 4.41, "resistivity_times_mean_free_path_along_best_axis_1e-16_ohm_m2": 14.0, "resistivity_times_mean_free_path_along_worst_axis_1e-16_ohm_m2": 51.2}, "ground_state": {"method": "r²SCAN", "program": "dft", "energy_above_hull_meV_per_atom": 44, "magnetic_order": "none"}, "notes_on_the_results": {"notes": ["The plasma frequency is 4.41 eV along c, 3.94 along b and 1.74 along a, with a root mean square of 3.56. On their own k-mesh, these sums have 0.72 states per eV and atom at the Fermi level.", "The resistivity times λ is 14.0 × 10⁻¹⁶ Ω m² along c, 15.8 along b and 51.2 along a, with a harmonic mean of 19.5."]}, "run_times": {"this_property": ["r²SCAN single point with band energies, 13 runs (12 atoms, 144 k-points): from 21 s (bands at 48 k-points) to 2.3 min (bands at 1,872 k-points) on 16 vCPUs (Intel Xeon), summing to 13 min.", "BoltzTraP2, band interpolation and Boltzmann transport, 5 runs (12 atoms, 8 bands): from 3 s (48 irreducible k-points) to 21 s (1,872 irreducible k-points) on 4 vCPUs (Intel Xeon), summing to 40 s.", "BoltzTraP2, band interpolation and Boltzmann transport (12 atoms, 8 bands, 5,153 irreducible k-points): 98 s on 32 vCPUs (AMD EPYC).", "Together these used 4.4 vCPU-hours."]}}